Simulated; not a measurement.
{"formula": "RbPb2Br5", "space_group": "I4/mcm", "property": "the gap and the moments in a hybrid functional", "method": {"name": "a hybrid functional, starting from the crystal as relaxed in r²SCAN+rVV10", "program": "dft", "settings": {"hybrid": "r2SCAN0"}, "run_in": "r²SCAN0", "as_run": ["The DFT code calculated the crystal as relaxed in r²SCAN+rVV10, with no atom moved, in r²SCAN0, which has 25% exact exchange at every range, with the rest of exchange and correlation from r²SCAN."], "in_general": "Bands and any moments are made self-consistent in the hybrid from the ground state's magnetic order, with atoms held and without spin–orbit coupling. The less a crystal screens, the more exact exchange it needs. In our tests against 125 nonmagnetic solids' measured gaps, HSE06 was mostly nearer where PBE0 gave under 5 eV, which averaged 0.5 too wide. PBE0 was nearer above. Beyond 6.5 eV both fell short. The DFT code gives the levels and the moments, and our own scripts find the band edges among them.", "caveats": ["Spin–orbit coupling, which is left out, may narrow this gap. In our tests on 186 insulators with lead, pooled over methods from PBE and r²SCAN to hybrids and G₀W₀, it took 0.3 eV off the gap in the median, and up to 1.4."]}, "notes": ["The DFT code calculated the crystal as relaxed in r²SCAN+rVV10, with no atom moved, in r²SCAN0, which has 25% exact exchange at every range, with the rest of exchange and correlation from r²SCAN."], "values": {"band_gap_by_r²SCAN0_in_eV": 4.78}, "structure": {"cell": {"a": 8.394, "c": 14.41}, "sites": [["Rb", "4a", 0, 0, 0.25], ["Pb", "8h", 0.1633, 0.6633, 0], ["Br", "4c", 0, 0, 0], ["Br", "16l", 0.1549, 0.6549, 0.3629]], "relaxed_in": "r²SCAN+rVV10", "starting_structure": "a measured one from the Crystallography Open Database"}, "notes_on_the_results": {"notes": ["Band gap (r²SCAN0): 4.78 eV, indirect, from a point near k = (0.56, 0, 0.03) to the zone-boundary point k = (0, 0, 1). The least direct gap is 4.92 eV, at the zone-boundary point k = (0, 0, 1). Spin–orbit coupling, which is left out, may narrow this gap. In our tests on 186 insulators with lead, pooled over methods from PBE and r²SCAN to hybrids and G₀W₀, it took 0.3 eV off the gap in the median, and up to 1.4. r²SCAN+rVV10's own gap is 3.35 eV, and its least direct gap is 3.48 eV. Here k is in the reciprocal axes of the conventional cell."]}, "run_times": {"this_calculation": ["r²SCAN0 single point with band energies (16 atoms, 16 k-points, bands at 3 k-points): 38 s on 16 vCPUs (Intel Xeon)."]}}